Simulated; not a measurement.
{"formula": "CaS2O6", "space_group": "R3", "property": "Bader charges", "method": {"name": "r²SCAN+rVV10, with Bader's analysis of the density", "program": "our DFT code", "known_error": "In our tests on over 100 crystals, our DFT code's and VASP's mean charges of an element differed by 0.01 e in the median, and by about 0.3 e at most, in perchlorates, where our DFT code's match a calculation with all the electrons."}, "notes": ["A Bader charge is not an oxidation state: in a salt it's usually smaller, and in an alloy it also counts how the atoms share the space.", "Our own script averages the atoms' charges, and gives any maximum of the density on a bond between two like atoms of a non-metal or metalloid to those atoms.", "The remaining notes are on the crystal's structure and ground state.", "The gap in r²SCAN+rVV10 is typically 20 to 30% too narrow, by our tests."], "structure": {"cell": {"a": 5.571, "c": 16.644}, "sites": [["Ca", "3a", 0, 0, 0], ["S", "3a", 0, 0, 0.2693], ["S", "3a", 0, 0, 0.398], ["O", "9b", 0.1252, 0.3829, 0.0853], ["O", "9b", 0.1269, 0.7446, 0.9153]], "relaxed_in": "r²SCAN+rVV10", "starting_structure": "a calculated one from the Alexandria database"}, "values": {"mean_charges_e": {"Ca": 1.69, "S": 3.3, "O": -1.38}, "mean_basin_volumes_Å3": {"Ca": 12.8, "S": 5.6, "O": 18.4}}, "ground_state": {"method": "r²SCAN+rVV10", "program": "our DFT code", "energy_above_hull_meV_per_atom": 121, "magnetic_order": "none"}, "notes_on_the_results": {"notes": ["The basins leave out 10% of the cell, where the density is under 0.001 electrons per bohr³."]}, "run_times": {"this_property": ["Our DFT code, r²SCAN+rVV10 single point with Bader charges (9 atoms, 320 k-points): 28 s on 4 vCPUs (AMD EPYC)."]}}